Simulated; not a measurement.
{"formula": "LiGaRh4O8", "space_group": "F-43m", "property": "Pockels effect", "method": {"name": "r²SCAN perturbation theory for χ⁽²⁾, the Raman tensors, the Born charges and the vibrations at Γ, in a clamped cell at 0 K and at low optical frequency", "program": "The DFT code, with our own scripts for combining those by Veithen, Gonze and Ghosez's formula", "known_error": "In our tests on three crystals whose gaps in r²SCAN are under 1.5 eV, CdSe's r was 0.9 times the measured one, GaAs's 1.4 times, and CuCl's had the wrong sign."}, "notes": ["r is in Voigt's notation, with x, y and z along a, b and c. Symmetry gives the entries that aren't listed, and all change sign in the inverted crystal.", "Each largest value is over all polarisations of the light and directions of the field. The field's sense, which isn't given, is the one that makes r positive, and its parts' signs follow that.", "A field E changes the refractive index n by −n³rE/2.", "A direction in square brackets is a lattice vector's.", "The remaining notes are on the crystal's structure and ground state.", "In our tests on compounds of Rh, Ir, Pd, Pt or Au with oxygen or a halogen, the gap in r²SCAN was typically 30 to 50% narrower than HSE06's, which may itself be too wide."], "structure": {"cell": {"a": 8.472}, "sites": [["Li", "4a", 0, 0, 0], ["Ga", "4c", 0.25, 0.25, 0.25], ["Rh", "16e", 0.6269, 0.6269, 0.6269], ["O", "16e", 0.3792, 0.3792, 0.3792], ["O", "16e", 0.8637, 0.8637, 0.8637]], "relaxed_in": "r²SCAN", "starting_structure": "a calculated one from the Materials Cloud three-dimensional crystals database, as copied in the data set Massive Atomic Diversity"}, "values": {"largest_r_pm_per_V": 0.92, "largest_n3r_pm_per_V": 15.4, "largest_n3r_over_the_permittivity_along_the_field_pm_per_V": 1.54, "of_the_largest_r": {"light_polarised": "along [111]", "field": "along [111]", "electrons_part_pm_per_V": 0.56, "ions_part_pm_per_V": 0.36, "clamped_permittivity_along_the_field": 9.97, "vibrations_that_give_most": [{"frequency_cm-1": 496, "part_pm_per_V": 0.47, "kinetic_energy": "86% on O"}, {"frequency_cm-1": 529, "part_pm_per_V": -0.34, "kinetic_energy": "84% on O and 11% on Rh"}]}, "r_pm_per_V": {"r41": -0.79}, "electrons_parts_pm_per_V": {"r41": -0.48}, "ions_parts_pm_per_V": {"r41": -0.31}, "refractive_index": 2.561}, "ground_state": {"method": "r²SCAN", "program": "dft", "energy_above_hull_meV_per_atom": 11, "magnetic_order": "none"}, "notes_on_the_results": {"notes": ["The electrons' response keeps r²SCAN's own gap, which is about 1.2 eV on its k-mesh, though a mesh can miss the band edges. The cell is clamped, as above its acoustic resonances, so the part that a piezoelectric strain adds is left out.", "The product n³r is largest for about the same light and field as r.", "The ratio of n³r to the clamped permittivity along the field is largest for about the same light and field as r."]}, "run_times": {"this_property": ["r²SCAN DFPT Raman tensors and χ⁽²⁾ with their ground state (14 atoms, 4×4×4 k-mesh, 6×6×6 k-mesh for the density and further k-points of its own for the field's response): 66 s on 16 vCPUs (AMD EPYC).", "r²SCAN DFPT Γ-point phonons, permittivity and Born charges with their ground state (14 atoms, 6×6×6 k-mesh, further k-points of its own for the field's response): 51 s on 16 vCPUs (AMD EPYC).", "Together these used 31 vCPU-minutes."]}}